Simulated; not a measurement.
{"what": "The passage of one Cl₂ molecule from the gas through graphene with a six-atom hole (one ring) whose 6 rim atoms are replaced by N.", "series": ["Gases through graphene with a six-atom hole (one ring) whose 6 rim atoms are replaced by N (the gas changes)", "Cl₂ through openings in graphene (the opening changes)"], "method": "Plane-wave PAW DFT in VASP 6.6.1, with Gaussian smearing of 0.05 eV, and a correction of the energy for the cell's dipole. Structures, and every value that names no other method, are from r²SCAN+rVV10 on a shifted 2×2 k-mesh, at its own lattice constant. Structures, paths and vibrations are on quicker settings (450 eV, coarser grids and softer datasets), and the values under energies are single points at 500 eV. At each minimum and top the next lower total moment was tried too. So was the next higher, if the free guest and the empty sheet have that much, if moments were opposed, or if the gap for turning a spin was under 1.2 eV. Where a low-lying state had two or more unpaired electrons on separate atoms, one start with those opposed was tried as well. The values of HSE06+D3(BJ), rev-vdW-DF2, RPBE+D3(0) are single points at those structures, from r²SCAN+rVV10's lowest spin state and any of another total within 0.4 eV, and not their own minima or saddles. D3 is added by the library dftd3, with no three-body term. Each value under energies includes the change that r²SCAN+rVV10 gave on a shifted 4×4 k-mesh. The periodic cell is neutral, with one guest, and the sheet free-standing, with no substrate or field. Spin is collinear, with no spin–orbit coupling. Energies are static, with no zero-point or thermal terms, except where they say so.", "search": "The learned potential PET-MAD-S 1.6 proposed the structures. It relaxed the gas from 36 random places and turns within the sheet, each at a fixed height and within 3.0 Å of the defect's middle, and from ten above it. From 1 of the lowest of those in which the gas and the sheet stayed whole, it pulled the gas out to both sides, which gave 1 whole way through. r²SCAN+rVV10 followed the lowest from end to end, by our own optimiser: each image was relaxed across the path, with a spring to its proposed place, and the saddles of any highest humps were then converged with no spring. A saddle's order was tested only in the gas's own vibrations. Minima were relaxed in r²SCAN+rVV10 with every atom free and the cell fixed. No way was tried on which the gas comes out in pieces or changes atoms with the sheet, and reactions weren't searched for, so a lower route or minimum may exist.", "lab_check": "This kind missed four of its five marks against measurements, in r²SCAN+rVV10, one of them only for want of two rates. The barriers out of bilayer silica's cage for Ar, Kr and Xe are 1% under, 11% over and 22% over those that we infer from release temperatures on Ru (Zhong et al., Adv. Funct. Mater. 29, 1806583), so their rise from Ar to Xe is 57% too steep. Ten wells on graphene are 19% deeper in all than values scaled from graphite's, and neon's twice as deep. Three wells' heights are within 4%. Of twelve measured limits on rates through perfect sheets, ten are met, and for two we have no rate. We found no measured barrier for a known vacancy, boundary or hole, so those are unchecked.", "known_errors": "The search can miss a lower path or minimum. Eight random cases were searched again, harder and from another seed: seven gave the same within 2 meV, and one a top 16% higher. In cells 1.8 times as large, three cases on graphene and h-BN had tops and wells within 7%. The other functionals are at the main one's lattice constant, so part of their spread is strain. In graphene and h-BN, RPBE gains about 0.8 eV for each Å by which the sheet's bonds lengthen in all, which can be most of a low barrier, and rev-vdW-DF2 a third of that. On the chalcogenides that turns the relaxations' noise into up to 0.01 eV, or all of helium's well. ", "definitions": "Energies count from the free, relaxed gas and the empty sheet, unless they say otherwise. The path runs from above the sheet to below it. A height is that of the gas's centre of mass over the sheet's middle plane, as that lies about the opening. A well is a minimum in which the gas is whole, and none of its atoms lies within 1.2 times their covalent radii's sum of one of the sheet's. A minimum that fails that test counts as bonded, but for a noble gas's. The energy that is simply called the well's is that of the lowest before the path's first hump, or where the faces are alike, of any deeper one after its last, whose mirror image would come first. One within the opening is any between the first and last humps, and can lie outside the sheet. The contacts are the shortest, and the tightest for the atoms' covalent radii, and needn't be whole shells. An element's widening is the mean move, away from the gas and within the sheet's plane, of its atom that is nearest to the gas and any up to 0.3 Å further. A tilt is the angle of the molecule's axis from the upward normal.", "empty_sheet": {"cell": "C60N6", "lattice_constant_A": 2.456, "faces_are_alike": true, "widest_straight_channel_radius_to_the_nuclei_A": 2.84, "buckling_A": 0.0, "cell_moment_muB": 0, "about": "It was relaxed from the lowest form that an earlier search, in our DFT code, had found from starts near the plain cut. One whose atoms have hopped to other sites could be lower.", "largest_move_as_the_opening_relaxed_A": 0.07}, "free_gas": {"bonds_A": ["Cl–Cl 1.980"], "moment_muB": 0}, "energies": {"top_over_the_free_gas_eV": {"r²SCAN+rVV10": 0.78, "HSE06+D3(BJ)": 0.76, "rev-vdW-DF2": 0.83, "RPBE+D3(0)": 1.06}, "well_over_the_free_gas_eV": {"r²SCAN+rVV10": -0.4, "HSE06+D3(BJ)": -0.35, "rev-vdW-DF2": -0.39, "RPBE+D3(0)": -0.31}, "well_within_the_opening_over_the_free_gas_eV": {"r²SCAN+rVV10": 0.237, "HSE06+D3(BJ)": 0.303, "rev-vdW-DF2": 0.297, "RPBE+D3(0)": 0.526}, "top_over_the_well_eV": {"r²SCAN+rVV10": 1.18, "HSE06+D3(BJ)": 1.11, "rev-vdW-DF2": 1.22, "RPBE+D3(0)": 1.38}, "top_over_the_well_within_the_opening_eV": {"r²SCAN+rVV10": 0.54, "HSE06+D3(BJ)": 0.46, "rev-vdW-DF2": 0.53, "RPBE+D3(0)": 0.54}}, "agreement": {"top_over_the_free_gas": "The 4 functionals span 0.30 eV (38% of r²SCAN+rVV10's value), and agree on the sign.", "well_over_the_free_gas": "The 4 functionals span 0.090 eV (23% of r²SCAN+rVV10's value), and agree on the sign.", "note": "At the top the sheet's bonds are 0.17 Å shorter in all than when it is empty. By a fit across our cases, that alone raises RPBE+D3(0)'s value by about 0.1 eV, as the sheet isn't at its own lattice constant, so the spread here isn't that of the fully relaxed methods."}, "the_gas's_vibrations_per_cm": {"about": "Harmonic, with the sheet held still, and negative where imaginary. Those under about 100 are within the noise.", "free": [555], "at_the_top": [-14, 72, 208, 224, 564], "along_the_path": -114}, "what_zero_point_energy_would_add_to_the_top_eV": 0.035, "rates": {"about": "Passages a second through one opening, from the gas at 1 bar, by harmonic transition-state theory with no tunnelling: the prefactor times exp(−top/kT). The prefactor has the ideal gas's free energy, and its vibrations and zero-point energy, free and at the top, with the sheet held still and soft or imaginary modes taken as at least 50 cm⁻¹. It counts one saddle, however many alike there are, and assumes that the opening is empty, so it's rough, by a factor of ten or more. A method whose rate would exceed that at which the gas arrives at the channel is left out.", "at_25_C": {"the_gas's_entropy_J_per_mol_K": 223, "log10_of_arrivals_per_s": 8.7, "log10_of_the_prefactor_per_s": 3.8, "log10_of_the_rate_per_s": {"r²SCAN+rVV10": -9.4, "HSE06+D3(BJ)": -9.1, "rev-vdW-DF2": -10.3, "RPBE+D3(0)": -14.1}, "spread_in_decades": 5.1}, "at_400_C": {"the_gas's_entropy_J_per_mol_K": 252, "log10_of_arrivals_per_s": 8.5, "log10_of_the_prefactor_per_s": 4.3, "log10_of_the_rate_per_s": {"r²SCAN+rVV10": -1.5, "HSE06+D3(BJ)": -1.3, "rev-vdW-DF2": -1.9, "RPBE+D3(0)": -3.6}, "spread_in_decades": 2.2}}, "well_before_the_top": {"height_A": 2.37, "from_the_axis_A": 0.29, "tilt_degrees": 48, "own_bonds_A": ["Cl–Cl 2.002"], "closest_contacts_A": ["Cl to N 2.90", "Cl to N 3.15", "Cl to N 3.16"], "bader_charge_e": -0.04, "largest_move_of_a_sheet_atom_A": 0.04, "cell_moment_muB": 0}, "well_within_the_opening": {"height_A": 0.0, "from_the_axis_A": 0.0, "tilt_degrees": 0, "own_bonds_A": ["Cl–Cl 1.953"], "closest_contacts_A": ["Cl to N 3.02", "Cl to N 3.02", "Cl to N 3.02", "Cl to N 3.02", "Cl to N 3.02", "Cl to N 3.02"], "bader_charge_e": 0.05, "widening_A": {"N": 0.02}, "largest_move_of_a_sheet_atom_A": 0.02, "cell_moment_muB": 0}, "top_of_the_path": {"height_A": 0.95, "from_the_axis_A": 0.25, "tilt_degrees": 15, "own_bonds_A": ["Cl–Cl 1.953"], "closest_contacts_A": ["Cl to N 2.86", "Cl to N 2.87", "Cl to N 2.87", "Cl to N 2.87", "Cl to N 2.87", "Cl to N 2.87"], "bader_charge_e": 0.0, "widening_A": {"N": 0.03}, "largest_move_of_a_sheet_atom_A": 0.08, "cell_moment_muB": 0, "energy_of_deforming_the_sheet_alone_eV": 0.04}, "path": {"about": "In r²SCAN+rVV10 on the quicker settings and the coarser mesh, with the smearing's entropy. Here energies count from the first image, in which the gas is already near the sheet, at about -0.19 eV from the free gas. The images include the saddles that were climbed. The others are only roughly relaxed, on springs, and can lie a few per cent over those. Of two humps that mirror each other only one was climbed.", "images_height_A": [3.59, 2.72, 1.85, 0.95, 0.35, -0.53, -0.96, -2.1, -2.56, -2.88, -3.03, -3.25, -3.38, -3.41, -3.41, -3.4, -3.36, -3.36, -3.38, -3.41, -3.45, -3.46, -3.5], "images_eV": [0.0, -0.17, -0.06, 0.98, 0.55, 0.68, 0.98, -0.16, -0.15, -0.08, -0.05, -0.02, -0.02, -0.01, 0.0, -0.01, -0.01, -0.01, -0.01, 0.0, 0.0, -0.01, -0.02], "images_tilt_degrees": [47, 48, 47, 15, 2, 3, 16, 47, 53, 61, 70, 78, 85, 86, 85, 84, 83, 82, 81, 84, 84, 85, 86], "saddles": [{"height_A": 0.95, "eV": 0.98}, {"height_A": -0.96, "eV": 0.98}]}, "structures": {"about": "Cartesian positions in Å, from r²SCAN+rVV10, of the guest and then of 24 of the sheet's atoms about its way.", "cell": [[14.737, 0.0, 0.0], [-7.368, 12.762, 0.0], [0.0, 0.0, 14.0]], "empty": ["C -1.17 3.50 0.00", "N 0.00 2.84 0.00", "C -1.22 4.94 0.00", "C 2.45 -2.76 0.00", "N 2.46 -1.42 0.00", "N 2.46 1.42 0.00", "C 3.62 0.74 0.00", "C 1.17 3.50 0.00", "C 2.45 2.76 0.00", "C 1.22 4.94 0.00", "C 3.62 -0.74 0.00", "C -3.67 -3.53 0.00", "C -4.89 -1.41 0.00", "C -4.89 1.41 0.00", "C -3.62 0.74 0.00", "C -2.45 -2.76 0.00", "C -1.17 -3.50 0.00", "C -3.62 -0.74 0.00", "N -2.46 -1.42 0.00", "N -2.46 1.42 0.00", "C -3.67 3.53 0.00", "C -2.45 2.76 0.00", "N 0.00 -2.84 0.00", "C 1.17 -3.50 0.00"], "well_before_the_top": ["Cl 0.00 0.46 1.69", "Cl -0.06 -1.03 3.04", "C -1.17 3.50 0.02", "N 0.00 2.84 0.04", "C -1.22 4.94 0.01", "C 2.45 -2.76 -0.01", "N 2.46 -1.42 -0.02", "N 2.46 1.42 -0.02", "C 3.62 0.74 -0.01", "C 1.17 3.50 0.02", "C 2.46 2.76 0.01", "C 1.22 4.94 0.01", "C 3.62 -0.74 -0.02", "C -3.67 -3.53 0.00", "C -4.89 -1.41 -0.01", "C -4.89 1.41 0.00", "C -3.62 0.74 -0.02", "C -2.45 -2.76 -0.01", "C -1.16 -3.50 -0.01", "C -3.62 -0.74 -0.02", "N -2.46 -1.42 -0.03", "N -2.46 1.42 -0.03", "C -3.67 3.53 0.01", "C -2.46 2.76 0.00", "N 0.00 -2.84 -0.02", "C 1.16 -3.50 -0.01"], "well_within_the_opening": ["Cl 0.00 0.00 -0.98", "Cl 0.00 0.00 0.98", "C -1.17 3.51 0.00", "N 0.00 2.86 0.00", "C -1.22 4.94 0.00", "C 2.46 -2.77 0.00", "N 2.47 -1.43 0.01", "N 2.47 1.43 0.00", "C 3.63 0.74 0.00", "C 1.17 3.51 0.00", "C 2.46 2.77 0.00", "C 1.22 4.94 0.00", "C 3.63 -0.74 0.00", "C -3.67 -3.53 0.00", "C -4.89 -1.41 0.00", "C -4.89 1.41 0.00", "C -3.63 0.74 0.00", "C -2.46 -2.77 0.00", "C -1.17 -3.51 0.00", "C -3.63 -0.74 0.00", "N -2.47 -1.43 0.00", "N -2.47 1.43 0.00", "C -3.67 3.53 0.00", "C -2.46 2.77 0.00", "N 0.00 -2.86 0.00", "C 1.17 -3.51 0.00"], "top_of_the_path": ["Cl 0.00 0.00 0.01", "Cl 0.41 -0.29 1.90", "C -1.17 3.52 -0.03", "N 0.00 2.87 -0.03", "C -1.22 4.95 -0.02", "C 2.46 -2.77 0.03", "N 2.48 -1.43 0.04", "N 2.48 1.43 0.04", "C 3.63 0.74 0.03", "C 1.17 3.52 0.00", "C 2.46 2.77 0.02", "C 1.22 4.95 0.00", "C 3.63 -0.75 0.03", "C -3.67 -3.53 0.00", "C -4.90 -1.41 -0.01", "C -4.90 1.41 -0.02", "C -3.63 0.75 -0.04", "C -2.46 -2.77 0.01", "C -1.17 -3.52 0.02", "C -3.63 -0.75 -0.02", "N -2.48 -1.43 -0.01", "N -2.48 1.43 -0.08", "C -3.67 3.53 -0.02", "C -2.46 2.77 -0.05", "N 0.00 -2.87 0.05", "C 1.17 -3.52 0.03"]}, "run_times": ["r²SCAN+rVV10 relaxations of the perfect sheet's unit in VASP, at eight lattice constants (2 atoms): 292 s on 8 vCPUs (AMD EPYC).", "r²SCAN+rVV10 relaxation in VASP, with any trials of other spin states, 6 runs (66 to 68 atoms): 354 to 3,074 s each on 16 vCPUs (AMD EPYC, Intel Xeon).", "r²SCAN+rVV10 relaxation in VASP, with any trials of other spin states (2 atoms): 203 s on 8 vCPUs (Intel Xeon).", "a search for resting places and paths, by the learned potential PET-MAD-S 1.6 (68 atoms): 617 s on 8 vCPUs (Intel Xeon).", "r²SCAN+rVV10 relaxation of one image across its path, in VASP, 23 runs (68 atoms): 292 to 1,129 s each on 16 vCPUs (AMD EPYC, Intel Xeon).", "r²SCAN+rVV10 search for a saddle in VASP, with the guest's vibrations and any trials of other spin states there, 2 runs (68 atoms): 3,071 to 3,324 s each on 16 vCPUs (AMD EPYC).", "single points in VASP, with any trials of other spin states, by r²SCAN+rVV10, rev-vdW-DF2, RPBE+D3(0), 4 runs (66 to 68 atoms): 1,938 to 3,585 s each on 16 vCPUs (AMD EPYC, Intel Xeon).", "single points in VASP, with any trials of other spin states, by r²SCAN+rVV10, HSE06+D3(BJ), 4 runs (66 to 68 atoms): 1,396 to 2,243 s each on 32 vCPUs (AMD EPYC).", "single points in VASP, with any trials of other spin states, by r²SCAN+rVV10 (66 atoms): 636 s on 16 vCPUs (AMD EPYC).", "the guest's vibrations by finite differences, in r²SCAN+rVV10, in VASP (2 atoms): 453 s on 8 vCPUs (AMD EPYC).", "single points in VASP, with any trials of other spin states, by r²SCAN+rVV10, rev-vdW-DF2, RPBE+D3(0) (2 atoms): 192 s on 8 vCPUs (AMD EPYC).", "single points in VASP, with any trials of other spin states, by r²SCAN+rVV10, HSE06+D3(BJ) (2 atoms): 138 s on 8 vCPUs (AMD EPYC).", "single points in VASP, with any trials of other spin states, by r²SCAN+rVV10 (2 atoms): 56 s on 8 vCPUs (AMD EPYC)."]}